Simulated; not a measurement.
{"formula": "Ti2Se3", "space_group": "Cc", "property": "plasma frequency and Fermi velocity", "method": {"name": "r²SCAN", "program": "The DFT code and BoltzTraP2 26.3.1", "known_error": "In our tests on 28 metals, its plasma frequencies missed the measured ones by 13% in the median and were mostly too high, most of all in the magnets Fe and FeSn, at 1.7 and 2.6 times the measured."}, "notes": ["BoltzTraP2 interpolated the bands from 772 irreducible k-points. The sums over the Fermi surface are at 300 K, without spin–orbit coupling. The plasma frequency is Drude's, unscreened. All electrons are taken to have one mean free path λ, which isn't calculated. Correlations that make electrons heavier are left out.", "These are the figures of the magnetic order that is given, and can change much with that order.", "The remaining notes are on the crystal's structure and ground state.", "Without a U, r²SCAN can turn an insulating sulfide or selenide with moments into a metal, as r²SCAN did GaV₄S₈ in our tests, though most such metals had no gap in HSE06 either."], "caution": "The crystal's structure or ground state is in some doubt; see the notes after the results.", "values": {"plasma_frequency_eV": 1.89, "rms_fermi_velocity_1e5_m_per_s": 2.69, "resistivity_times_mean_free_path_1e-16_ohm_m2": 37.9, "lowest_plasma_frequency_eV": 0.56, "highest_plasma_frequency_eV": 2.31, "resistivity_times_mean_free_path_along_best_axis_1e-16_ohm_m2": 25.8, "resistivity_times_mean_free_path_along_worst_axis_1e-16_ohm_m2": 303}, "structure": {"cell": {"a": 10.838, "b": 6.252, "c": 12.517, "beta": 106.76}, "sites": [["Ti", "4a", 0, 0.0851, 0], ["Ti", "4a", 0.0893, 0.0846, 0.266], ["Ti", "4a", 0.1673, 0.4208, 0.4998], ["Ti", "4a", 0.3361, 0.0869, 0.0001], ["Se", "4a", 0.0443, 0.4162, 0.1288], ["Se", "4a", 0.1257, 0.2583, 0.8722], ["Se", "4a", 0.2092, 0.0825, 0.6251], ["Se", "4a", 0.2961, 0.2532, 0.3731], ["Se", "4a", 0.378, 0.4172, 0.1289], ["Se", "4a", 0.4546, 0.2453, 0.8727]], "relaxed_in": "r²SCAN", "starting_structure": "a guess, made by putting other elements into another crystal's structure, and relaxing or resizing it with learned potentials"}, "ground_state": {"method": "r²SCAN", "program": "dft", "energy_above_hull_meV_per_atom": 6, "magnetic_order": "antiferromagnetic", "kind_of_order_is_decided_in_this_method": false}, "notes_on_the_results": {"notes": ["The plasma frequency is 2.31 eV along b, 2.26 along a and 0.56 normal to the ab plane, with a root mean square of 1.89. On their own k-mesh, these sums have 0.39 states per eV and atom at the Fermi level.", "The resistivity times λ is 25.8 × 10⁻¹⁶ Ω m² along b, 27.0 along a and 303 normal to the ab plane, with a harmonic mean of 37.9.", "The remaining notes are on the crystal's structure and ground state.", "The crystal lies 6 meV per atom above another structure of this formula, one from OQMD in space group P2_1/m.", "The magnetic order is undecided, since the lowest states are too close to rank with confidence. DFT often gives a metal weak moments that the real one lacks, so this one's may not be real."]}, "run_times": {"this_property": ["r²SCAN single point with band energies, 6 runs (20 atoms, 240 k-points, spin-polarised): from 3.1 min (bands at 98 k-points) to 6.7 min (bands at 320 k-points) on 16 vCPUs (AMD EPYC), summing to 32 min.", "BoltzTraP2, band interpolation and Boltzmann transport, 3 runs (20 atoms, 16 bands): from 3 s (98 irreducible k-points) to 7 s (772 irreducible k-points) on 4 vCPUs, summing to 14 s.", "Together these used 8.6 vCPU-hours."]}}